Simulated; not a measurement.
{"material": "amorphous Zr₅₄Ni₄₆", "family": "amorphous metals", "design": {"base": "Zr", "second": "Ni", "second_percent": 46, "third": null, "third_percent": 0, "fourth": null, "fourth_percent": 0}, "nominal_atomic_percent": {"Ni": 46.0, "Zr": 54.0}, "method": "One cell of this glass, which learned potentials quenched from the melt and DFT then relaxed. One cell's values scatter about the glass's. So fast a quench leaves more disorder than a real glass has, and the composition may really crystallise or unmix. VASP then calculated the cells in r²SCAN at one k-point, without spin. A cell counts as relaxed if no force is over 0.15 eV/Å. For the moduli, our DFT code relaxed the atoms of this cell further, to a tolerance of 0.01 eV/Å, in r²SCAN at one k-point, at VASP's volume and with spin treated as in VASP. No atom moved by more than 0.04 Å. Our DFT code then relaxed the atoms again under each of six strains, at ±1%. A cell gives no moduli if an atom then moves by over 0.15 Å. One k-point is coarse for a metal, so a finer mesh could move the moduli either way. The moduli are Voigt's averages, an upper bound. Neighbours are counted within the mean of their solid-angle shells, and their means are over the atoms. The mean bond length averages each kind of bond's median. The formation energy is from the elements' crystals and molecules, whose runs had their own cutoff and k-meshes, with no correction.", "check_against_measurements": {"summary": "Against measurements on amorphous metals, this method's mean error, and its root-mean-square error in a change, were: density 3% high and 9% (31 cases); Young's modulus 9% low and 17% (58 cases, and 2 with no value). Over amorphous materials of all sorts, they were 1% high and 2% for 50 bond lengths, and 1% high and 13% for 53 coordination numbers. No formation energy or thermal conductivity was compared. Magnetisations were compared almost only for alloys rich in Fe, Co and Ni. The spins start parallel, so a dilute alloy can keep a moment here and really be no ferromagnet, as Co₄₅Y₅₅ did, with 0.12 T. Moduli for which DFT relaxed the atoms under strain, as here, weren't compared with measurements. In those that were, a learned potential proposed how the atoms shift, which relaxes them less fully, and so gives stiffer values. So this record's method is probably further below measured moduli, on average, than that comparison shows.", "properties": {"density": {"bar": "missed, with an error in a change of 9%, against a bar of 5.5% and 80% for predicting no change", "least_change_taken_as_resolved": "10%"}, "Young's modulus": {"bar": "unchecked", "least_change_taken_as_resolved": "22%"}}}, "atoms_in_the_cell": {"Ni": 46, "Zr": 54}, "density_g_per_cm3": 7.413, "youngs_modulus_gpa": 58.326, "mean_coordination": 12.22, "mean_bond_length_angstrom": 2.91, "formation_energy_ev_per_atom": -0.286, "bulk_modulus_gpa": 128.795, "shear_modulus_gpa": 20.472, "failures": [], "structure_from_the_learned_potential": {"cubic_cell_side_angstrom": 11.98, "positions_angstrom": {"Ni": [[2.768, 9.286, 3.54], [0.803, 3.446, 1.607], [0.024, 11.265, 8.866], [7.692, 11.411, 3.326], [2.414, 3.126, 11.849], [8.384, 1.086, 8.35], [7.382, 6.437, 2.583], [5.122, 2.107, 6.503], [3.013, 5.732, 11.605], [1.865, 3.928, 3.854], [7.515, 8.294, 0.908], [3.794, 7.759, 1.606], [2.467, 10.829, 5.584], [6.932, 11.621, 9.701], [11.895, 10.181, 6.256], [5.447, 11.583, 1.609], [10.986, 4.786, 5.395], [1.746, 8.607, 5.831], [9.7, 4.416, 10.806], [7.566, 4.216, 0.755], [5.896, 2.082, 4.239], [5.768, 1.021, 11.653], [6.79, 9.849, 5.093], [11.128, 9.018, 8.312], [9.587, 0.746, 0.087], [9.414, 8.995, 11.655], [8.466, 1.904, 4.391], [5.276, 9.22, 0.208], [11.34, 11.344, 11.186], [0.773, 6.971, 9.253], [10.964, 8.056, 1.411], [3.017, 2.387, 7.557], [4.824, 4.217, 8.139], [0.744, 10.19, 1.262], [4.766, 6.534, 3.439], [9.757, 1.136, 2.493], [3.412, 0.841, 11.739], [0.65, 2.612, 8.385], [10.158, 11.684, 7.251], [8.809, 3.47, 8.566], [8.22, 7.93, 8.127], [9.808, 6.919, 4.582], [4.791, 6.047, 9.891], [1.819, 10.775, 10.94], [0.187, 3.1, 10.941], [4.466, 8.717, 8.489]], "Zr": [[7.474, 10.916, 0.212], [6.816, 8.349, 10.314], [5.871, 4.264, 2.918], [7.076, 3.628, 6.389], [10.056, 2.491, 6.521], [5.677, 6.425, 0.53], [7.283, 5.028, 9.934], [10.697, 1.487, 9.628], [4.954, 3.511, 11.648], [7.217, 1.63, 2.002], [3.007, 4.943, 1.898], [3.232, 8.059, 10.767], [0.762, 0.977, 0.62], [2.559, 4.271, 9.508], [7.93, 2.123, 10.875], [11.692, 2.43, 3.777], [2.14, 0.998, 9.64], [5.723, 8.992, 2.73], [11.639, 5.603, 2.969], [2.288, 6.626, 4.393], [10.209, 3.183, 0.982], [3.216, 10.524, 1.198], [8.882, 4.364, 3.717], [9.289, 10.53, 9.48], [6.927, 6.859, 4.971], [2.799, 6.717, 7.675], [7.36, 0.417, 6.095], [11.808, 8.92, 3.919], [4.289, 4.732, 5.652], [1.236, 4.11, 6.357], [4.589, 10.897, 10.3], [0.055, 8.905, 10.909], [3.047, 1.925, 4.966], [1.874, 9.7, 8.226], [9.293, 9.196, 6.232], [5.569, 1.867, 8.979], [10.141, 11.7, 4.619], [4.335, 8.74, 5.657], [1.299, 11.645, 3.527], [5.983, 6.61, 7.694], [3.676, 1.828, 2.046], [10.382, 10.751, 1.576], [11.272, 4.636, 8.768], [1.445, 7.696, 1.538], [8.715, 8.848, 3.175], [9.196, 6.288, 0.787], [4.096, 11.78, 7.207], [0.723, 0.644, 6.653], [9.068, 5.745, 6.9], [11.764, 7.137, 6.656], [9.9, 7.15, 9.773], [0.309, 5.529, 11.688], [6.564, 9.925, 7.716], [4.842, 11.615, 4.089]]}}, "structure_relaxed_by_dft": {"cubic_cell_side_angstrom": 11.954, "positions_angstrom": {"Ni": [[2.701, 9.382, 3.517], [0.819, 3.421, 1.624], [11.922, 11.15, 8.771], [7.685, 11.316, 3.175], [2.364, 3.153, 11.762], [8.357, 1.093, 8.37], [7.333, 6.443, 2.693], [5.12, 2.037, 6.513], [2.742, 5.885, 11.38], [2.057, 3.779, 3.739], [7.45, 8.256, 0.964], [3.783, 7.866, 1.705], [2.417, 10.831, 5.558], [6.976, 11.575, 9.752], [11.811, 10.116, 6.227], [5.452, 11.583, 1.637], [10.875, 4.803, 5.455], [1.727, 8.598, 5.778], [9.674, 4.436, 10.793], [7.55, 4.201, 0.74], [5.982, 2.239, 4.278], [5.758, 0.975, 11.64], [6.807, 9.954, 5.096], [11.086, 8.919, 8.278], [9.615, 0.707, 11.944], [9.376, 8.852, 11.685], [8.528, 1.867, 4.351], [5.278, 9.252, 0.291], [11.452, 11.353, 11.085], [0.849, 6.865, 9.266], [11.008, 7.928, 1.334], [2.983, 2.366, 7.546], [4.768, 4.164, 8.092], [0.791, 10.087, 1.34], [4.784, 6.536, 3.452], [9.811, 1.06, 2.411], [3.392, 0.911, 11.655], [0.61, 2.612, 8.278], [10.032, 11.639, 7.202], [8.74, 3.436, 8.55], [8.179, 7.921, 8.159], [9.676, 6.886, 4.562], [4.804, 6.034, 9.949], [1.887, 10.677, 10.921], [0.16, 3.051, 10.834], [4.497, 8.695, 8.492]], "Zr": [[7.493, 10.885, 0.324], [6.802, 8.34, 10.34], [5.801, 4.229, 2.736], [7.087, 3.589, 6.444], [10.055, 2.516, 6.513], [5.626, 6.449, 0.602], [7.29, 4.994, 10.024], [10.684, 1.458, 9.57], [4.877, 3.536, 11.553], [7.226, 1.643, 2.034], [2.958, 4.983, 1.735], [3.337, 8.179, 10.771], [0.791, 0.998, 0.586], [2.488, 4.238, 9.446], [7.891, 2.123, 10.894], [11.666, 2.46, 3.753], [2.084, 0.953, 9.58], [5.729, 9.022, 2.814], [11.599, 5.561, 3.051], [2.331, 6.608, 4.326], [10.166, 3.177, 1.012], [3.223, 10.576, 1.226], [8.8, 4.361, 3.779], [9.288, 10.445, 9.529], [6.842, 6.972, 5.073], [2.828, 6.71, 7.633], [7.451, 0.434, 6.16], [11.798, 8.907, 3.831], [4.344, 4.77, 5.581], [1.209, 4.107, 6.244], [4.61, 10.907, 10.286], [0.075, 8.829, 10.852], [3.114, 1.916, 5.018], [1.845, 9.641, 8.191], [9.25, 9.161, 6.212], [5.543, 1.825, 8.997], [10.139, 11.661, 4.545], [4.284, 8.812, 5.665], [1.315, 11.738, 3.496], [5.958, 6.531, 7.805], [3.698, 1.866, 2.018], [10.42, 10.66, 1.42], [11.234, 4.646, 8.713], [1.457, 7.624, 1.533], [8.773, 8.822, 3.148], [9.157, 6.248, 0.907], [4.055, 11.704, 7.211], [0.681, 0.635, 6.624], [8.977, 5.779, 6.94], [11.751, 7.107, 6.578], [9.864, 7.113, 9.777], [0.188, 5.439, 11.691], [6.551, 9.906, 7.729], [4.958, 11.728, 4.125]]}}, "run_times": ["tight r²SCAN relaxation in our DFT code, 6 runs (100 atoms): 32 to 87 s each on 16 vCPUs (AMD EPYC, Intel Xeon).", "r²SCAN relaxations in our DFT code at a strain of each sign, 26 runs (100 atoms): 72 to 450 s each on 16 vCPUs (AMD EPYC, Intel Xeon)."]}